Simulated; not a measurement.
{"material": "amorphous SiO₂/largely crystalline HfO₂ with an oxide layer of 75% Li and 25% Th", "family": "dipole layers between amorphous silica and largely crystalline hafnia", "design": {"dopant": "Th", "codopant": "Li", "share": 75}, "added_cations_1e14_per_cm2": {"Li": 5.44, "Th": 1.81}, "method": "Learned potentials made this structure. NEP89 quenched the two films, and PET-MAD relaxed them, and then, with every mass set to 25 u, melted the middle of the stack at 5000 K, held it at 3200 K for 4.5 ps, cooled it to 1400 K in 9 ps and then to 100 K, and relaxed it. r²SCAN at 500 eV (PAW, Γ point, dipole correction) then relaxed it for up to 12 steps, towards 0.12 eV/Å. Atoms tagged 0 stayed where the potentials put them, and those tagged 2 moved as one body. The undoped stacks' and crystalline oxides' values were calculated beforehand in the DFT code, with the same PAW files. A threshold shift is the vacuum step of a blank, which is the same stack with a layer of HfO₂, less this stack's.", "check_against_measurements": "This method missed its check: for six elements, differences between mean shifts were 0.32 V off, where 0.25 was allowed and predicting no change gives 0.44. That supports a large change's direction, and not its size. The other quantities are unchecked. No measured shift was compared for Li. No measured shift was compared for Th.", "limits": "There is no silicon channel, gate metal or fixed charge, and the layer was put at the interface by hand. The potentials have no explicit long-range electrostatics. PET-MAD's energies favour large dipoles more than r²SCAN's do, so it probably exaggerates differences between layers. The slab's free faces can set its gap. The melt's height is fixed by an assumed volume for each oxide, which the added thickness mostly repeats.", "note": "This is one small glass. Its step scatters from glass to glass by 0.6 to 1.2 V, depending on the layer, so only the mean of many is a prediction. A state's shares are as the DFT code divides it among the atoms, and another division would give other shares.", "zero_of_the_shifts": "The blank only adds HfO₂ to HfO₂, which should shift nothing, yet its vacuum step lies 0.26 ± 0.05 V from that of the stack with no layer, for an unknown cause. So the zero of these shifts is unsure by about that much, and those from the blank were mostly more negative than the measured ones.", "threshold_shift_of_all_cells_V": {"mean": -0.895, "standard_error": 0.072, "cells": 128, "mean_from_the_stack_with_no_layer": -0.631}, "r2SCAN": {"vacuum_step_hafnia_less_silica_eV": -0.76, "slab_gap_eV": 4.236, "highest_filled_state_shares": {"O": 0.95, "Si": 0.0, "Hf": 0.05, "Th": 0.0, "Li": 0.0}, "lowest_empty_state_shares": {"O": 0.45, "Si": 0.01, "Hf": 0.49, "Th": 0.03, "Li": 0.02}, "threshold_shift_V": -0.765, "largest_force_left_eV_per_angstrom": 0.198, "dopants": {"Li": {"effective_coordination_number": 3.53, "oxygen_bond_angstrom": 2.003, "share_of_its_oxygens_on_Si": 0.29, "share_of_its_oxygens_on_Hf": 0.86}, "Th": {"effective_coordination_number": 5.53, "oxygen_bond_angstrom": 2.316, "share_of_its_oxygens_on_Si": 0.45, "share_of_its_oxygens_on_Hf": 0.73}}, "Si_O_Si_bridges": 43, "oxygens_on_one_Si": 11, "O_O_bonds": 0}, "structure_from_the_learned_potentials": {"cell_angstrom": [10.5, 10.5, 28.0], "elements": "O Si Si O O O Si O O O O Si O Si Si O Si Si O O O Si Si O O O O O O O O O Si O O O Si Si O O O Si O O O O Si O Si O Si O O O O Si O O Si Si O O Si Si O O Si O Si O O O Hf O O Hf O O Hf O O O Hf Hf Hf O O Hf O O Hf O O Hf O O O Hf O O O O O O Hf Hf O O O O O O O O O O O Hf Hf O O O O O O Hf Hf O O Hf O O Hf Hf Hf O O O O Hf O Hf Hf Hf Th Li Li Th O O Li O O Li O O Li O Li", "tags": "110111100111101011111011101101111001010000000011000001100111110010010000122122112221122122111222111111122111211212221221112122122211222221111221111111111111111", "positions_angstrom": [[1.519, 2.454, 9.589], [1.965, 8.235, 9.416], [0.545, 3.571, 8.876], [2.962, 3.936, 11.32], [10.48, 4.434, 10.089], [8.738, 4.166, 11.999], [4.362, 0.971, 11.994], [4.433, 6.752, 5.29], [5.133, 9.379, 5.785], [8.116, 8.806, 10.009], [4.85, 5.498, 9.525], [8.477, 7.483, 10.856], [9.388, 8.063, 12.07], [8.955, 9.348, 6.926], [4.352, 8.823, 11.026], [5.259, 4.156, 5.345], [0.018, 7.83, 17.023], [0.049, 9.146, 11.695], [4.059, 9.141, 18.346], [5.069, 1.225, 10.53], [7.361, 6.521, 11.514], [8.358, 6.497, 8.18], [1.395, 8.647, 14.377], [6.252, 4.425, 12.566], [2.804, 1.406, 11.831], [4.256, 7.725, 7.727], [9.041, 6.544, 9.648], [8.849, 7.104, 17.11], [6.817, 6.023, 8.103], [5.228, 1.516, 13.223], [0.174, 8.415, 15.428], [4.299, 7.386, 11.693], [5.905, 0.238, 9.52], [9.848, 2.943, 7.902], [9.446, 10.3, 8.14], [2.694, 9.35, 15.16], [4.066, 5.213, 5.723], [2.028, 2.65, 11.134], [5.896, 3.523, 7.756], [5.955, 1.586, 5.83], [10.474, 4.151, 5.613], [6.244, 3.152, 6.21], [1.408, 8.662, 7.963], [2.59, 8.597, 5.722], [10.284, 9.016, 6.0], [8.441, 7.936, 7.5], [7.333, 4.877, 11.504], [9.89, 10.435, 10.878], [6.064, 0.06, 6.444], [7.864, 3.404, 6.023], [1.165, 8.214, 6.43], [2.559, 4.74, 5.276], [1.379, 4.453, 7.779], [7.476, 0.703, 9.663], [4.3, 9.851, 12.318], [1.242, 4.994, 6.227], [0.971, 6.608, 6.259], [2.53, 6.697, 9.351], [10.33, 4.256, 11.692], [8.793, 10.237, 9.656], [5.656, 9.256, 10.164], [7.067, 4.232, 10.027], [9.262, 3.897, 6.688], [3.867, 6.323, 8.516], [3.141, 9.182, 9.996], [5.434, 0.229, 7.944], [4.122, 8.143, 6.129], [0.861, 8.313, 10.573], [6.134, 4.733, 8.817], [9.126, 5.378, 7.329], [7.634, 10.082, 6.287], [3.843, 5.244, 7.322], [5.389, 1.976, 15.313], [5.385, 7.78, 20.908], [5.384, 0.003, 20.714], [3.553, 4.35, 15.869], [8.885, 7.78, 20.906], [7.137, 5.294, 22.669], [0.265, 5.666, 14.556], [2.851, 4.022, 17.893], [8.887, 0.003, 20.715], [0.134, 2.853, 22.719], [8.885, 4.001, 22.296], [8.888, 5.327, 18.522], [10.004, 2.902, 16.59], [3.634, 5.294, 22.669], [8.883, 2.529, 20.906], [3.567, 8.166, 16.723], [3.634, 8.102, 22.721], [7.134, 2.852, 22.724], [8.884, 0.169, 18.542], [0.229, 3.926, 18.284], [8.85, 6.034, 14.354], [8.886, 9.25, 22.298], [0.135, 8.102, 22.72], [0.136, 0.044, 22.671], [0.528, 6.152, 16.569], [1.867, 5.827, 18.314], [7.116, 2.763, 14.691], [3.603, 1.41, 19.013], [5.431, 8.288, 15.914], [7.071, 6.604, 19.038], [0.126, 1.281, 19.124], [0.134, 5.294, 22.669], [1.885, 4.0, 22.296], [6.967, 7.757, 17.291], [6.082, 5.968, 16.893], [5.337, 0.539, 16.582], [7.135, 0.043, 22.671], [8.534, 4.297, 16.805], [7.208, 4.098, 18.952], [8.886, 5.254, 20.711], [3.714, 6.335, 19.096], [1.886, 0.003, 20.714], [5.385, 5.254, 20.713], [5.385, 2.529, 20.908], [7.06, 1.275, 19.095], [5.385, 4.0, 22.296], [7.134, 6.665, 21.195], [3.196, 6.222, 16.605], [0.661, 2.858, 12.058], [0.055, 6.462, 19.116], [1.885, 2.528, 20.906], [8.758, 1.439, 17.007], [3.635, 2.853, 22.722], [3.634, 1.414, 21.197], [5.56, 5.015, 18.574], [7.135, 8.102, 22.723], [1.884, 5.254, 20.713], [1.885, 9.25, 22.297], [10.364, 3.673, 14.821], [5.366, 3.53, 16.724], [0.134, 6.664, 21.195], [5.386, 9.25, 22.298], [0.133, 1.414, 21.196], [1.884, 7.78, 20.904], [3.635, 0.044, 22.672], [1.29, 1.84, 16.749], [2.19, 4.621, 14.407], [1.819, 2.358, 18.56], [0.561, 5.444, 12.465], [7.134, 1.414, 21.197], [3.634, 6.665, 21.195], [5.345, 0.192, 18.556], [7.087, 4.946, 14.95], [1.443, 2.922, 14.022], [6.765, 2.59, 12.831], [3.351, 5.616, 12.684], [3.45, 2.392, 15.157], [9.931, 9.186, 17.817], [2.537, 0.838, 15.795], [4.728, 5.2, 14.476], [0.872, 9.516, 13.054], [7.348, 2.652, 17.801], [1.863, 7.179, 13.896], [1.632, 7.995, 17.699], [4.682, 9.193, 14.245], [7.056, 9.437, 18.294], [2.142, 9.142, 19.249]]}, "structure_after_r2SCAN": {"cell_angstrom": [10.5, 10.5, 28.0], "elements": "O Si Si O O O Si O O O O Si O Si Si O Si Si O O O Si Si O O O O O O O O O Si O O O Si Si O O O Si O O O O Si O Si O Si O O O O Si O O Si Si O O Si Si O O Si O Si O O O Hf O O Hf O O Hf O O O Hf Hf Hf O O Hf O O Hf O O Hf O O O Hf O O O O O O Hf Hf O O O O O O O O O O O Hf Hf O O O O O O Hf Hf O O Hf O O Hf Hf Hf O O O O Hf O Hf Hf Hf Th Li Li Th O O Li O O Li O O Li O Li", "tags": "110111100111101011111011101101111001010000000011000001100111110010010000122122112221122122111222111111122111211212221221112122122211222221111221111111111111111", "positions_angstrom": [[1.497, 2.496, 9.635], [1.981, 8.303, 9.421], [0.545, 3.571, 8.876], [2.787, 4.145, 11.332], [10.384, 4.442, 10.034], [8.616, 4.177, 11.973], [4.286, 1.105, 11.927], [4.433, 6.752, 5.29], [5.133, 9.379, 5.785], [8.063, 8.869, 9.952], [4.846, 5.5, 9.509], [8.443, 7.557, 10.807], [9.345, 8.181, 12.003], [8.955, 9.348, 6.926], [4.3, 8.944, 11.036], [5.259, 4.156, 5.345], [-0.573, 8.254, 16.858], [-0.019, 9.299, 11.64], [3.409, 9.686, 18.327], [5.0, 1.32, 10.464], [7.301, 6.595, 11.408], [8.358, 6.497, 8.18], [0.98, 8.982, 14.371], [6.169, 4.579, 12.596], [2.743, 1.559, 11.82], [4.256, 7.725, 7.727], [9.062, 6.61, 9.633], [8.224, 7.549, 16.838], [6.817, 6.023, 8.103], [5.125, 1.716, 13.143], [-0.342, 8.907, 15.31], [4.156, 7.51, 11.682], [5.87, 0.302, 9.519], [9.848, 2.943, 7.902], [9.446, 10.3, 8.14], [2.269, 9.596, 15.186], [4.066, 5.213, 5.723], [1.942, 2.797, 11.186], [5.896, 3.523, 7.756], [5.955, 1.586, 5.83], [10.474, 4.151, 5.613], [6.244, 3.152, 6.21], [1.408, 8.662, 7.963], [2.59, 8.597, 5.722], [10.284, 9.016, 6.0], [8.441, 7.936, 7.5], [7.244, 4.959, 11.506], [9.831, 10.549, 10.793], [6.064, 0.06, 6.444], [7.864, 3.404, 6.023], [1.165, 8.214, 6.43], [2.559, 4.74, 5.276], [1.379, 4.453, 7.779], [7.434, 0.782, 9.614], [4.189, 10.003, 12.294], [1.242, 4.994, 6.227], [0.971, 6.608, 6.259], [2.541, 6.75, 9.374], [10.183, 4.326, 11.634], [8.731, 10.302, 9.612], [5.648, 9.352, 10.232], [7.015, 4.238, 10.054], [9.262, 3.897, 6.688], [3.867, 6.323, 8.516], [3.159, 9.288, 9.914], [5.434, 0.229, 7.944], [4.122, 8.143, 6.129], [0.912, 8.427, 10.625], [6.134, 4.733, 8.817], [9.126, 5.378, 7.329], [7.634, 10.082, 6.287], [3.843, 5.244, 7.322], [4.952, 2.309, 15.139], [4.792, 8.328, 20.689], [4.79, 0.552, 20.496], [3.115, 4.71, 15.746], [8.291, 8.328, 20.688], [6.543, 5.842, 22.45], [-0.212, 5.974, 14.415], [2.608, 4.499, 17.933], [8.294, 0.551, 20.496], [-0.459, 3.401, 22.5], [8.291, 4.549, 22.077], [8.216, 5.867, 18.353], [9.527, 3.262, 16.484], [3.04, 5.842, 22.451], [8.289, 3.077, 20.688], [3.029, 8.41, 16.875], [3.04, 8.65, 22.502], [6.541, 3.4, 22.506], [8.3, 0.617, 18.345], [-0.052, 4.418, 18.049], [8.392, 6.329, 14.121], [8.293, 9.798, 22.079], [-0.458, 8.65, 22.502], [-0.458, 0.593, 22.453], [-0.102, 6.585, 16.392], [1.239, 6.208, 18.103], [6.748, 3.112, 14.779], [3.096, 1.912, 18.834], [4.833, 8.653, 15.929], [6.543, 7.097, 18.869], [-0.46, 1.848, 18.868], [-0.46, 5.843, 22.451], [1.292, 4.548, 22.077], [6.377, 8.197, 17.162], [5.484, 6.33, 16.788], [4.59, 0.87, 16.358], [6.541, 0.591, 22.453], [8.07, 4.668, 16.744], [6.588, 4.568, 18.805], [8.293, 5.802, 20.493], [3.111, 7.008, 18.781], [1.292, 0.551, 20.496], [4.792, 5.802, 20.494], [4.792, 3.077, 20.69], [6.486, 1.774, 18.863], [4.792, 4.549, 22.077], [6.541, 7.213, 20.977], [2.509, 6.533, 16.384], [0.557, 2.992, 12.088], [-0.578, 6.939, 18.889], [1.292, 3.076, 20.688], [8.258, 1.795, 16.767], [3.041, 3.401, 22.503], [3.041, 1.962, 20.979], [4.884, 5.324, 18.393], [6.542, 8.65, 22.504], [1.29, 5.802, 20.494], [1.292, 9.798, 22.078], [9.877, 3.986, 14.722], [4.891, 3.844, 16.602], [-0.46, 7.212, 20.976], [4.792, 9.798, 22.079], [-0.46, 1.962, 20.978], [1.291, 8.328, 20.686], [3.041, 0.592, 22.454], [0.936, 2.338, 16.543], [1.706, 4.923, 14.352], [1.351, 2.854, 18.378], [0.276, 5.636, 12.328], [6.54, 1.962, 20.979], [3.041, 7.213, 20.976], [4.763, 0.656, 18.363], [6.638, 5.296, 14.863], [1.109, 3.133, 14.155], [6.746, 2.772, 12.955], [2.805, 5.957, 12.601], [3.057, 2.774, 14.896], [9.329, 9.58, 17.706], [2.349, 1.173, 15.822], [4.271, 5.507, 14.315], [0.661, 9.85, 12.999], [6.788, 3.172, 17.547], [1.311, 7.487, 13.835], [1.031, 8.393, 17.55], [4.135, 9.585, 14.433], [6.478, 9.914, 18.093], [1.499, 9.645, 19.062]]}, "run_times": ["melt and quench of 2 cells with the learned potential PET-MAD, 64 runs (159 atoms): 2,558 to 6,768 s each on 4 vCPUs (AMD EPYC, Intel Xeon).", "r²SCAN relaxation, 128 runs (159 atoms): 116 to 1,027 s each on 16 vCPUs (AMD EPYC, Intel Xeon).", "HSE06 single point, 4 runs (159 atoms): 545 to 753 s each on 16 vCPUs (Intel Xeon)."]}